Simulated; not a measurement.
{"formula": "MgTi8O16", "space_group": "P1", "property": "relaxed structure and formation energy", "method": {"name": "r²SCAN+U (U = 1.4 eV on Ti)", "program": "dft", "known_error": "On oxides and halides with a U in our tests, it missed measured formation enthalpies by 0.03 eV per atom and volumes by 1% on average. Its competing phases and elements may have used any of our builds. Put on one zero, their energies agreed within 0.13 meV per atom in nine of ten, but about one magnetic run in fifty ended in another state."}, "notes": ["A learned potential took the relaxation's first steps, and DFT finished it. No distortion of lower symmetry was looked for, except any that an order of spins or orbitals brings, so the crystal may be unstable against one.", "The hull is built from a list of measured and predicted phases of these elements, in the same method. Most of those were relaxed by a learned potential and then loosely by DFT, which in a few left the potential's cell as it was.", "The energies of the metals with a U, and of O₂, F₂ and Cl₂, each have a shift that is fitted to measured formation enthalpies.", "A label such as Ti1 counts that element's sites, in the structure's order.", "The formation energy is relative to hcp Mg, Ti's fitted energy and O₂'s fitted energy.", "In our tests on six oxides and oxyhalides of Ti or V with one d electron, the gap in r²SCAN with a U was 0.1 to 0.7 eV too narrow in three, but about 0.8 too wide in the three whose measured gaps are only 0.1 to 0.2 eV.", "r²SCAN+U can choose the wrong magnetic order, or give one to a crystal that really has none.", "A U can give moments to a compound with one d electron that really has none, as it does the metal SrVO₃, and VO₂, whose ions really pair.", "With a U, an order of the d orbitals can distort a crystal far more than it really does."], "caution": "Some of these results are doubtful; see the notes after them.", "structure": {"cell": {"a": 5.301, "b": 5.577, "c": 9.343, "alpha": 88.4, "beta": 87.05, "gamma": 89.23}, "sites": [["Mg", "1a", 0, 0, 0], ["Ti", "1a", 0.1116, 0.5708, 0.8525], ["Ti", "1a", 0.1305, 0.0995, 0.6207], ["Ti", "1a", 0.3727, 0.6053, 0.3772], ["Ti", "1a", 0.4161, 0.1143, 0.1404], ["Ti", "1a", 0.5861, 0.8914, 0.8542], ["Ti", "1a", 0.6309, 0.3956, 0.6218], ["Ti", "1a", 0.8732, 0.9076, 0.3763], ["Ti", "1a", 0.8865, 0.4327, 0.1435], ["O", "1a", 0.0388, 0.1024, 0.2146], ["O", "1a", 0.0505, 0.6103, 0.2676], ["O", "1a", 0.1642, 0.3379, 0.0019], ["O", "1a", 0.1714, 0.8462, 0.4812], ["O", "1a", 0.3182, 0.3591, 0.5041], ["O", "1a", 0.3301, 0.8578, 0.9998], ["O", "1a", 0.4471, 0.6166, 0.7724], ["O", "1a", 0.4521, 0.1107, 0.7311], ["O", "1a", 0.5484, 0.3977, 0.2266], ["O", "1a", 0.5539, 0.9003, 0.266], ["O", "1a", 0.6719, 0.6559, 0.4816], ["O", "1a", 0.6765, 0.1565, 0.002], ["O", "1a", 0.8195, 0.1445, 0.504], ["O", "1a", 0.8353, 0.666, 0.9997], ["O", "1a", 0.9559, 0.3877, 0.7297], ["O", "1a", 0.9572, 0.8925, 0.787]], "relaxed_in": "r²SCAN+U (U = 1.4 eV on Ti)", "before_relaxation": {"source": "a calculated one from the Materials Project", "space_group": "P-1", "cell": {"a": 5.333, "b": 5.603, "c": 9.299, "alpha": 88.16, "beta": 87.99, "gamma": 89.99}, "sites": [["Mg", "1a", 0, 0, 0], ["Ti", "2i", 0.1169, 0.1085, 0.6221], ["Ti", "2i", 0.1223, 0.5737, 0.8583], ["Ti", "2i", 0.3656, 0.6203, 0.3801], ["Ti", "2i", 0.4149, 0.122, 0.1465], ["O", "2i", 0.0433, 0.0909, 0.2183], ["O", "2i", 0.0555, 0.5998, 0.2707], ["O", "2i", 0.1667, 0.3331, 0.0024], ["O", "2i", 0.1883, 0.8507, 0.4944], ["O", "2i", 0.3142, 0.3553, 0.5116], ["O", "2i", 0.3245, 0.8422, 0.9918], ["O", "2i", 0.4487, 0.1039, 0.7273], ["O", "2i", 0.4532, 0.6022, 0.7676]]}}, "values": {"formation_energy_eV_per_atom": -3.21, "energy_above_hull_meV_per_atom": 57, "band_gap_eV": 0.55, "gap_is_direct": false, "least_direct_gap_eV": 0.63, "density_g_per_cm3": 3.99, "volume_Å3_per_atom": 11.03, "magnetic_order": "ferromagnetic", "kind_of_order_is_decided_in_this_method": false, "net_moment_μB_per_formula_unit": 2.0, "dimensions_of_bonding": 3, "is_polar": true, "nearest_neighbours_Å": {"Ti–O": 1.8, "Mg–O": 1.91}, "neighbours": {"Mg": "6 O at 1.91 to 2.12 Å [MgO₆ octahedron, uneven bonds, angles 70 to 111°]", "Ti1 and Ti8": "6 O (5 at 1.80 to 2.11 and 1 at 2.38 to 2.48 Å) [TiO₆ octahedron, uneven bonds, angles 71 to 106°]", "Ti2 and Ti6": "6 O at 1.94 to 2.11 Å [TiO₆ octahedron, angles 77 to 108°]", "Ti3, Ti4 and Ti7": "6 O at 1.81 to 2.25 Å [TiO₆ octahedron, uneven bonds, angles 68 to 105°]", "Ti5": "6 O at 1.82 to 2.28 Å [TiO₆ octahedron, uneven bonds, angles 67 to 106°]", "O1 and O16": "3 Ti at 2.01 to 2.11 Å and 1 Mg at 2.12 Å", "O2, O8 and O15": "3 Ti (1 at 1.80 to 1.82 and 2 at 2.04 to 2.15 Å)", "O3 and O14": "3 Ti (2 at 1.87 to 2.03 and 1 at 2.25 to 2.28 Å) and 1 Mg at 2.07 to 2.09 Å", "O4, O9, O11 and O13": "3 Ti at 1.81 to 2.03 Å", "O5": "3 Ti (1 at 1.81, 1 at 2.03 and 1 at 2.05 Å)", "O6": "3 Ti (1 at 1.88, 1 at 2.04 and 1 at 2.48 Å) and 1 Mg at 1.91 Å", "O7": "3 Ti (1 at 1.90, 1 at 1.91 and 1 at 2.09 Å)", "O10": "3 Ti (1 at 1.82, 1 at 2.03 and 1 at 2.13 Å)", "O12": "3 Ti (1 at 1.85, 1 at 2.13 and 1 at 2.38 Å) and 1 Mg at 1.91 Å"}, "shortest_distances_of_other_pairs_Å": {"Mg–Ti": 2.72, "Ti–Ti": 2.93}, "lowest_mixture_of_other_formulas": [{"formula": "TiO2", "space_group": "I4_1/amd", "share_of_atoms": 0.36, "formation_energy_eV_per_atom": -3.301, "structure_is_from": "the Materials Project"}, {"formula": "MgTi11O20", "space_group": "Cm", "share_of_atoms": 0.32, "formation_energy_eV_per_atom": -3.236, "structure_is_from": "the Materials Project"}, {"formula": "Mg3Ti9O20", "space_group": "Cm", "share_of_atoms": 0.32, "formation_energy_eV_per_atom": -3.258, "structure_is_from": "the Materials Project"}], "energy_above_that_mixture_meV_per_atom": 57}, "notes_on_the_results": {"notes": ["The crystal's relaxation began in space group P-1 with 25 atoms in the primitive cell, and didn't keep that symmetry.", "Through its 6 O, Mg shares faces with 4 Ti, and corners with 6 Ti. Through its 6 O, each Ti shares a face with 0 to 1 Mg, edges with 3 Ti, and corners with 0 to 1 Mg and 6 Ti (Ti–O–Ti 121 to 165°).", "The TiO₂ in the mixture lies 8 meV per atom below its usual form, which is in space group P4_2/mnm (COD 9001681).", "Another structure of this formula, one from the Materials Project in space group P1 too, lies 1 meV per atom below the crystal, which counts as a tie, and its volume is about 2% smaller.", "The magnetic order is undecided, since the lowest states are too close to rank with confidence.", "Occupations of the d shells' natural orbitals, out of 1 for each spin, with U = 1.4 eV on Ti: Ti2, majority 0.86, 0.24, 0.22, 0.13, 0.11 and minority 0.22, 0.21, 0.11, 0.10, 0.07; Ti7, majority 0.29, 0.27, 0.26, 0.17, 0.16 and minority 0.28, 0.27, 0.17, 0.15, 0.13; Ti1, majority 0.29, 0.28, 0.22, 0.19, 0.16 and minority 0.28, 0.27, 0.19, 0.17, 0.15; Ti8, 0.29, 0.28, 0.20, 0.18, 0.16 in both spins. Other sites are left out.", "The electrons with a U may settle in several states, and this is the lowest that a search found in this cell. The orbitals with a U have less symmetry than the starting structure, and the atoms were free to follow.", "The band gap is indirect, from the zone-boundary point k = (0, 0.5, 0) to a point near k = (−0.3, 0.34, 0.03). Both edges of the gap belong to the majority spin. The least direct gap within one spin lies at a point near k = (−0.19, 0.41, 0.02). Here k is in the reciprocal axes of the conventional cell."]}, "run_times": {"relaxation_and_ground_state": ["The learned potential PET-MAD, first guess at the structure, which DFT may not use (25 atoms): 13 s on 4 vCPUs (AMD EPYC).", "r²SCAN+U single point, 32 runs: from 8 s (25 atoms, 50 k-points, light settings) to 1.8 min (100 atoms, 16 k-points, spin-polarised, light settings) on 16 vCPUs (AMD EPYC), summing to 25 min.", "r²SCAN+U single point, 2 runs (25 atoms, 18 k-points, spin-polarised, light settings): 27 to 32 s each on 4 vCPUs (AMD EPYC).", "r²SCAN+U search for the lowest filling of the orbitals, 3 runs (25 atoms, 12 k-points, spin-polarised, light settings): 47 s to 5.8 min each on 4 vCPUs (AMD EPYC), summing to 8.2 min.", "r²SCAN+U relaxation, 4 runs (25 atoms): from 42 s (72 k-points, spin-polarised, 2 steps) to 10 min (144 k-points, spin-polarised, 25 steps) on 16 vCPUs (AMD EPYC), summing to 14 min.", "r²SCAN+U single point with band energies, 2 runs (25 atoms, 147 k-points, spin-polarised): 70 s (bands at 52 k-points) and 2.3 min (bands at 236 k-points) on 16 vCPUs (AMD EPYC).", "Together these used 12 vCPU-hours."]}}